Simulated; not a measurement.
{"property": "XPS core-level shifts at a defect", "host": "rutile SnO₂", "formula": "SnO2", "space_group": "P4_2/mnm", "defect": "N on a site of O next to Zn on a site of Sn", "symbol": "N_O–Zn_Sn(+3)", "charge": 3, "series": ["Core-level shifts of Zn in rutile SnO₂", "Core-level shifts of the host's atoms around a guest on a site of O next to Zn on a site of Sn in rutile SnO₂"], "method": "Every value is calculated by DFT, and not measured, in the plane-wave PAW program VASP 6.6.1. The cell has 120 sites, on a lattice from r²SCAN in our DFT code, with one mean-value k-point, a cutoff of 410 eV, a finer grid for the density than usual and the PAW files N, O, Sn_d and Zn. The start is the lowest state of this charge in an earlier search of many sites, shapes and spins, in r²SCAN and HSE06. Its relaxation is in the meta-GGA r²SCAN, as a closed shell. That state's bonds, charges and core levels are used to choose at most three atoms, within 5.5 Å of the defect. On that structure, r²SCAN, the screened hybrid HSE06 and the GGA PBEsol give each one's binding energy as the difference of two total energies (ΔSCF), without and with a whole core hole. Its electron leaves the cell, the valence electrons relax, and the atoms and the other core electrons are held. The hole has no spin, and there is no spin–orbit coupling. Such an energy holds a constant of the PAW file, so only its shift is given, from a reference in the same supercell. Our own code aligns each cell with the perfect one by its far atoms' core levels, and takes out the potential of a charged defect's images, as Kumagai and Oba's point charges (Phys. Rev. B 89, 195205) in the crystal's calculated static permittivity. Bader charges are from critic2, with the smooth valence density summed in the whole density's basins, so they can differ from all-electron ones. The warm-ups start from neutral atoms' density, which in a charged cell draws a harmless warning from VASP's mixer (BRMIX).", "definitions": "A positive shift is to a higher binding energy. It's that between two peaks of one sample, with one Fermi level, in the limit of few defects. A defect that moves the Fermi level also moves all the peaks together, which isn't counted. A charged defect's own potential is counted, with no screening by free carriers or by a nearby defect of the other sign. The initial-state part is from the Kohn–Sham core level in the ground state, and the screening part is the rest, which is negative where the electrons screen the hole better than at the reference. The final state is the one that an SCF with a closed shell reached, and there are no satellites, widths or intensities. Few atoms lie beside a dilute defect, so a shift doesn't show that its peak could be seen. A small v is a vacancy.", "lab_check": "This method missed its lab check, whose mark was a mean miss of 25%. On 36 shifts of a host's atom with one or two known bonds changed, r²SCAN's mean miss was 0.63 eV, or 56% of the measured shifts' mean size (59% in HSE06 and 52% in PBEsol). Of the 34 that were measured at 0.3 eV or more, it gave 33 the right sign and 1 almost no shift, but it gave the smaller shift of Si–H in silicon the wrong sign. All are lines of O, C, Si, Ge or As, so no metal's line was checked, and none was measured at a lone defect in a bulk crystal. They are of the same bond at a surface, at an interface or in a film, where its strain, screening and charge differ. Our shift was too large in 13 of the 14 where our defect was charged (mostly O–H), and too small in 15 of the 22 where it was neutral. On 6 shifts between two forms of a guest, mostly in heavily doped or implanted samples, r²SCAN's mean miss was 2.55 eV (89%), with every sign right. Most of that miss is from two shifts in SiO₂ between forms of opposite charge, which it made about 2.5 times too large.", "known_error": "In our tests in r²SCAN, a cell about twice as large moved 35 shifts at 16 charged defects by a mean 0.02 eV (1.5% of their mean size) and at most 0.08, and 12 shifts at 6 neutral ones by a mean 0.04 eV (6%) and at most 0.15, at a deep defect in silicon. A cutoff of 600 eV with harder PAW files for the light elements moved 20 shifts by a mean 0.01 eV (0.7%). Like atoms' core levels in the perfect cells differ by up to 0.04 eV, and mostly by under 0.01, so a shift of under 0.1 eV means little. Searching 61 defects again, with three times the random moves, found a lower state at 7 of their 183 stable charges (4%).", "lines": [{"line": "Zn 2p", "atom": "Zn1", "which": "the defect's own Zn", "neighbours_in_r²SCAN": "4 O at 1.85 to 2.13 Å", "Bader_charge_in_r²SCAN_e": 1.31, "against": "the line of Zn_Sn(-2) in the same crystal", "shift_eV": {"r²SCAN": 2.55, "HSE06": 2.58, "PBEsol": 2.47}, "agreement_between_methods": "The three methods agree on the sign. They span 0.11 eV, or 4% of their mean size.", "parts_in_r²SCAN_eV": {"initial_state": 3.0, "screening": -0.45}, "alignment_and_images_included_in_r²SCAN_eV": 1.53, "reference_sites_in_r²SCAN": [{"neighbours": "6 O at 2.08 to 2.11 Å", "Bader_charge_e": 1.43}]}, {"line": "N 1s", "atom": "N2", "which": "the defect's own N", "neighbours_in_r²SCAN": "2 O at 1.28 Å", "Bader_charge_in_r²SCAN_e": 0.6, "against": "the line of N_O(-1) in the same crystal", "no_value": {"r²SCAN": "With the core hole, the far atoms feel about half of the usual charge or less, by a rough test of ours. So unless a filled defect level is only polarised, the valence band may have given the defect much of an electron, leaving a hole spread over the cell, whose energy this cell can't give."}}, {"line": "O 1s", "atom": "O4", "which": "the O whose bonds the defect changes most, or one of several such, which is on or near a site of its own, 1.3 Å from the nearest part of the defect", "neighbours_in_r²SCAN": "1 N at 1.28 Å and 2 Sn at 2.35 to 2.40 Å", "Bader_charge_in_r²SCAN_e": -0.7, "against": "the line of O in the perfect crystal", "note": "With the hole the lowest empty level lies only 0.15 eV in r²SCAN and 0.14 eV in PBEsol above the highest filled one, at this k-point, and the far atoms feel only part of the charge that they do of a hole in the perfect crystal (66% in r²SCAN and 64% in PBEsol). So some charge may have fallen towards that hole, or another final state may lie close by, and this shift is less sure.", "shift_eV": {"r²SCAN": 3.7, "HSE06": 3.96, "PBEsol": 3.48}, "agreement_between_methods": "The three methods agree on the sign. They span 0.48 eV, or 13% of their mean size.", "parts_in_r²SCAN_eV": {"initial_state": 3.75, "screening": -0.05}, "alignment_and_images_included_in_r²SCAN_eV": 0.74, "reference_sites_in_r²SCAN": [{"neighbours": "3 Sn at 2.06 to 2.07 Å", "Bader_charge_e": -1.29}]}], "structure_in_r²SCAN": {"shape": "One Zn lies between the sites, with 4 O at 1.85 to 2.13 Å. One N lies between the sites, with 2 O at 1.28 Å. A 3-fold site of O is empty, 3.04 Å from the Zn and 1.96 Å from the N. A 6-fold site of Sn is empty, 1.42 Å from the Zn and 1.28 Å from the N. The two empty sites are 2.07 Å apart. Those two atoms are 2.69 Å apart.", "largest_force_eV_per_Å": 0.03, "triplet_above_the_closed_shell_at_this_structure_and_k_point_eV": 1.98, "nearest_and_most_shifted_atoms": {"columns": "atom, x, y and z (Å from the defect's middle), Bader charge (e), and initial-state shift (eV; N 1s, O 1s, Sn 3d and Zn 2p) from its own site in the perfect crystal, or for one of the defect's own atoms from its reference", "rows": ["Zn1 0.412 -1.598 -0.362 +1.31 +3.00", "N2 0.096 1.069 -0.509 +0.60 +9.06", "O3 1.358 1.260 -0.493 -0.70 +4.16", "O4 -0.400 0.962 -1.681 -0.70 +3.75", "O5 -1.435 -1.635 -0.356 -1.25 +0.63", "O6 1.221 -1.099 1.294 -1.25 +0.93", "O7 1.241 -1.153 -2.024 -1.25 +0.70", "O8 1.592 -3.366 -0.357 -1.29 +1.26", "Sn9 0.354 -0.362 2.922 +2.50 +1.28", "Sn10 -2.353 2.356 1.225 +2.50 +1.36", "O11 -1.290 3.157 -0.341 -1.24 +1.25", "O12 -3.023 1.203 2.766 -1.26 +1.13", "O13 -1.217 3.028 2.766 -1.26 +1.14", "O14 1.581 1.281 2.777 -1.26 +1.17", "O15 -3.016 1.224 -0.341 -1.25 +1.35", "O16 -1.244 -1.619 2.782 -1.27 +1.00", "Sn17 -2.309 2.307 -1.940 +2.56 +1.29", "Sn18 2.634 2.251 1.300 +2.56 +1.31", "O19 3.436 3.070 -0.374 -1.26 +1.27"]}, "references": {"N_O(-1)": "One N lies on a 3-fold site of O, with 3 Sn at 2.00 to 2.01 Å.", "Zn_Sn(-2)": "One Zn lies on a 6-fold site of Sn, with 6 O at 2.08 to 2.11 Å."}, "primitive_cell_Å": ["0.0000 0.0000 3.2007", "4.7596 0.0000 0.0000", "0.0000 4.7596 0.0000"], "supercell_matrix": [[-2, 2, -1], [2, -1, -2], [-2, -2, 1]], "nearest_image_Å": 12.4}, "run_times": ["r²SCAN relaxation in VASP, with core levels and a triplet's single point, 3 runs (120 atoms): 564 to 1,629 s each on 16 vCPUs (AMD EPYC).", "r²SCAN relaxation of the perfect cell in VASP, with core levels (120 atoms): 289 s on 16 vCPUs (AMD EPYC).", "r²SCAN single point in VASP, and its Bader charges in critic2, 4 runs (120 atoms): 241 to 400 s each on 16 vCPUs (AMD EPYC, Intel Xeon).", "r²SCAN single points without a core hole and with each, in VASP, from a semilocal warm-up, 4 runs (120 atoms): 352 to 3,616 s each on 16 vCPUs (AMD EPYC).", "HSE06 single point without a core hole, in VASP, from a semilocal warm-up, 3 runs (120 atoms): 820 to 998 s each on 16 vCPUs (AMD EPYC).", "HSE06 single point with a core hole, in VASP, from a semilocal warm-up, 4 runs (120 atoms): 551 to 1,802 s each on 16 vCPUs (AMD EPYC, Intel Xeon).", "PBEsol single points without a core hole and with each, in VASP, from a semilocal warm-up, 3 runs (120 atoms): 227 to 1,396 s each on 16 vCPUs (AMD EPYC).", "PBEsol single point without a core hole, in VASP, from a semilocal warm-up (120 atoms): 115 s on 16 vCPUs (AMD EPYC)."]}